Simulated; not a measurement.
{"material": "amorphous Ge₄₉Te₅₁", "family": "selector and phase-change alloys", "design": {"base": "Te", "second": "Ge", "second_percent": 49, "third": null, "third_percent": 0, "fourth": null, "fourth_percent": 0}, "nominal_atomic_percent": {"Ge": 49.0, "Te": 51.0}, "method": "One cell of this glass, which learned potentials quenched from the melt and DFT then relaxed. One cell's values scatter about the glass's. The melts were cooled under a load, which was chosen to bring six trial glasses near their measured densities. So fast a quench leaves more disorder than a real glass has, and the composition may really crystallise or unmix. VASP then calculated the cells in r²SCAN+rVV10 at one k-point, without spin. A cell counts as relaxed if no force is over 0.15 eV/Å. A learned potential proposes how the ions follow a strain or a field, and directions in which it slides are pinned. That can leave one cell's modulus a fifth too high. The moduli are Voigt's averages, an upper bound. Neighbours are counted within 0.4 Å of the sum of their covalent radii but not across four-membered rings, and their means are over the atoms. The mean bond length averages each kind of bond's median. The formation energy is from the elements' crystals and molecules, whose runs had their own cutoff and k-meshes, with no correction. The electrons' responses are plain r²SCAN's. The spectrum is of independent electrons on a finer mesh, with the empty bands raised by HSE06's shift. Tauc's line is fitted where α is 100,000 to 400,000 per cm. The index is at 1550 nm, from that spectrum alone. The index leaves out the defects' absorption, below the Tauc gap or under 0.25 eV in r²SCAN. A nearly gapless cell's index can be a fifth from the others'.", "check_against_measurements": {"summary": "Against measurements on chalcogenide films and glasses, this method's mean error, and its root-mean-square error in a change, were: density 3% low and 4% (32 cases, and 1 with no value); Young's modulus 14% low and 20% (32 cases); index 7% high and 11% (18 cases); dielectric constant κ 4% high and 24% (8 cases, and 2 with no value); Tauc gap 22% low and 29% (27 cases). Over amorphous materials of all sorts, they were 1% high and 2% for 50 bond lengths, and 1% high and 13% for 53 coordination numbers. Between like materials the Tauc gap did no better than predicting no change. There were too few cases to judge dielectric constant κ. No formation energy or thermal conductivity was compared.", "properties": {"density": {"bar": "met", "least_change_taken_as_resolved": "10%"}, "Young's modulus": {"bar": "missed, with an error in a change of 20%, against a bar of 13% and 44% for predicting no change", "least_change_taken_as_resolved": "22%"}, "refractive index": {"bar": "missed, with an error in a change of 11%, against a bar of 3.5% and 22% for predicting no change", "least_change_taken_as_resolved": "13%"}, "mean bond length": {"bar": "missed, with an error in a change of 2.7% among films, against a bar of 2% and 22% for predicting no change", "least_change_taken_as_resolved": "4%"}, "mean coordination number": {"bar": "missed, with an error in a change of 13% (15% among films), against a bar of 10% and 69% for predicting no change", "least_change_taken_as_resolved": "17%"}}, "failed": {"Tauc gap, between like materials": "an error in a change of 29%, against a bar of 9% and 24% for predicting no change"}}, "atoms_in_the_cell": {"Ge": 49, "Te": 51}, "density_g_per_cm3": 5.478, "youngs_modulus_gpa": 30.384, "mean_coordination": 3.06, "mean_bond_length_angstrom": 2.667, "formation_energy_ev_per_atom": 0.054, "static_dielectric_constant": 28.025, "refractive_index": 4.98, "tauc_gap_ev": 0.357, "bulk_modulus_gpa": 24.512, "shear_modulus_gpa": 11.746, "electronic_dielectric_constant": 17.763, "hse06_gap_between_levels_at_gamma_ev": 0.684, "failures": [], "structure_from_the_learned_potential": {"cubic_cell_side_angstrom": 14.531, "positions_angstrom": {"Ge": [[8.971, 8.469, 14.177], [2.947, 10.991, 8.543], [0.774, 5.36, 7.504], [10.523, 14.45, 5.615], [2.86, 10.045, 14.068], [13.938, 5.02, 5.468], [4.853, 0.394, 7.204], [10.453, 8.536, 4.144], [7.949, 14.153, 13.251], [13.609, 6.986, 13.582], [6.149, 9.04, 2.683], [5.144, 1.259, 2.024], [6.452, 5.134, 0.286], [11.855, 10.635, 5.244], [7.22, 10.083, 0.508], [9.713, 7.514, 1.851], [10.962, 11.248, 0.322], [5.395, 8.631, 5.108], [0.812, 8.719, 5.34], [14.054, 9.613, 11.345], [12.4, 14.32, 12.138], [10.719, 0.626, 0.92], [8.092, 7.044, 12.314], [5.664, 13.195, 13.641], [5.863, 8.389, 9.379], [3.794, 2.161, 14.243], [2.296, 9.821, 3.688], [2.799, 5.892, 14.027], [13.776, 6.045, 9.318], [7.754, 2.626, 8.378], [7.943, 10.759, 6.482], [2.186, 7.226, 6.751], [6.617, 12.867, 7.127], [12.476, 3.902, 12.539], [1.526, 2.0, 5.797], [10.034, 6.522, 8.598], [11.281, 6.069, 13.194], [1.503, 12.988, 5.882], [0.16, 12.979, 9.749], [2.598, 12.32, 0.742], [8.13, 4.927, 9.212], [0.297, 3.341, 13.456], [10.768, 2.179, 4.384], [13.922, 14.43, 3.285], [5.526, 4.506, 11.531], [6.9, 8.587, 7.061], [6.954, 1.62, 3.943], [8.07, 13.908, 8.905], [1.401, 13.77, 13.546]], "Te": [[1.992, 3.137, 8.095], [1.046, 3.709, 3.941], [10.359, 11.217, 7.399], [13.976, 0.37, 5.982], [6.956, 1.812, 0.079], [12.504, 2.114, 2.377], [3.745, 14.381, 12.324], [8.913, 12.294, 10.776], [5.561, 10.597, 13.061], [8.086, 13.932, 4.643], [7.165, 6.586, 2.533], [3.026, 8.178, 8.963], [6.102, 2.721, 6.252], [10.8, 1.802, 12.824], [14.424, 9.457, 14.054], [13.688, 7.222, 4.02], [9.915, 1.176, 8.271], [8.404, 4.438, 11.861], [3.374, 0.445, 4.785], [0.97, 11.821, 2.727], [8.51, 10.416, 3.899], [12.419, 7.967, 8.29], [0.077, 0.742, 11.166], [11.018, 5.362, 1.208], [8.598, 12.43, 0.876], [4.004, 10.864, 5.393], [5.456, 6.966, 12.806], [14.239, 10.699, 6.698], [1.724, 11.245, 11.146], [12.041, 9.501, 1.973], [4.091, 4.506, 1.423], [12.452, 3.863, 9.931], [6.364, 1.1, 10.025], [5.534, 5.484, 9.007], [11.699, 12.887, 3.595], [8.79, 3.19, 3.015], [3.399, 8.447, 1.693], [8.735, 8.368, 10.123], [8.629, 6.789, 6.303], [2.637, 3.788, 12.13], [5.05, 12.999, 1.73], [11.702, 12.686, 10.219], [11.619, 4.02, 6.092], [0.642, 7.039, 11.39], [3.943, 6.443, 5.034], [10.618, 9.867, 12.692], [2.263, 13.9, 8.378], [0.369, 5.356, 0.713], [5.531, 11.408, 9.303], [1.183, 1.458, 0.647], [12.698, 13.29, 0.078]]}}, "structure_relaxed_by_dft": {"cubic_cell_side_angstrom": 14.504, "positions_angstrom": {"Ge": [[9.102, 8.248, 14.072], [2.935, 11.072, 8.267], [0.832, 5.408, 7.428], [10.406, 14.308, 5.672], [3.074, 10.096, 13.814], [13.98, 4.927, 5.435], [4.775, 14.469, 6.82], [10.261, 8.497, 4.155], [8.395, 13.962, 13.202], [13.569, 7.032, 13.482], [6.067, 8.691, 2.36], [5.134, 1.392, 1.996], [6.238, 4.534, 0.031], [11.558, 10.584, 5.178], [7.372, 9.883, 0.416], [9.677, 7.277, 1.861], [11.163, 11.088, 0.291], [5.446, 8.546, 4.863], [0.717, 8.674, 5.065], [14.061, 9.621, 11.182], [12.458, 14.394, 12.095], [10.814, 0.266, 1.311], [7.967, 7.19, 12.117], [5.968, 13.268, 13.67], [5.668, 8.07, 9.321], [3.587, 2.111, 14.305], [2.246, 9.833, 3.483], [2.764, 5.921, 13.949], [13.803, 6.095, 9.249], [7.619, 2.748, 8.349], [7.89, 10.689, 6.503], [2.14, 7.279, 6.527], [6.64, 12.748, 7.354], [12.369, 3.901, 12.391], [1.494, 1.876, 5.957], [10.131, 6.544, 8.611], [11.203, 6.04, 13.242], [1.22, 13.148, 7.286], [0.085, 13.059, 9.626], [2.798, 12.301, 0.593], [7.828, 5.171, 8.969], [0.186, 3.373, 13.468], [10.72, 2.115, 4.569], [13.975, 0.016, 3.757], [5.581, 4.616, 11.846], [6.758, 8.514, 6.973], [6.793, 1.73, 4.024], [7.941, 14.005, 9.145], [1.623, 13.664, 13.298]], "Te": [[2.099, 3.226, 8.114], [1.072, 3.477, 3.967], [10.261, 11.017, 7.545], [13.737, 0.615, 6.464], [7.242, 2.04, 0.471], [12.476, 2.076, 2.539], [4.024, 14.376, 12.309], [8.743, 12.356, 11.027], [5.766, 10.675, 12.976], [7.988, 13.98, 4.527], [7.115, 6.235, 2.198], [2.914, 8.397, 8.743], [5.712, 2.435, 6.419], [10.762, 1.793, 12.838], [14.447, 9.504, 13.908], [13.574, 7.025, 3.915], [9.758, 1.225, 8.275], [8.379, 4.614, 11.712], [3.072, 0.056, 4.776], [1.052, 11.873, 2.463], [8.433, 10.471, 3.917], [12.421, 8.054, 8.316], [0.121, 0.848, 10.984], [11.02, 5.115, 1.21], [8.773, 12.217, 0.876], [4.056, 10.765, 5.165], [5.356, 7.244, 12.548], [14.055, 10.696, 6.218], [1.74, 11.331, 10.912], [12.094, 9.432, 2.054], [3.919, 4.442, 1.429], [12.528, 3.874, 9.785], [6.426, 1.364, 10.234], [5.143, 5.286, 9.115], [11.72, 12.995, 3.524], [8.637, 3.576, 3.982], [3.456, 8.461, 1.483], [8.826, 8.533, 9.987], [8.714, 6.927, 6.243], [2.482, 3.74, 12.163], [5.207, 13.054, 1.706], [12.004, 12.622, 10.224], [11.614, 4.093, 6.118], [0.714, 7.081, 11.318], [3.937, 6.367, 4.908], [10.633, 9.817, 12.583], [3.046, 0.079, 8.763], [0.364, 5.434, 0.715], [5.378, 11.414, 9.311], [1.009, 1.326, 0.52], [12.79, 13.255, 0.064]]}}, "run_times": ["melt and quench on a learned NEP in LAMMPS, and an anneal on PET-MAD-S 1.6, 6 runs (100 atoms): 895 to 1,823 s each on 4 vCPUs (AMD EPYC).", "r²SCAN+rVV10 relaxation in VASP, 5 runs (100 atoms): 539 to 1,268 s each on 16 vCPUs (AMD EPYC, Intel Xeon).", "r²SCAN response to a field in VASP, 2 runs (100 atoms): 1,639 to 1,883 s each on 16 vCPUs (Intel Xeon).", "r²SCAN+rVV10 force constants in VASP, 2 runs (100 atoms): 369 to 578 s each on 16 vCPUs (AMD EPYC, Intel Xeon).", "r²SCAN+rVV10 elastic constants in VASP, 5 runs (100 atoms): 666 to 1,557 s each on 16 vCPUs (AMD EPYC, Intel Xeon).", "HSE06 levels in VASP, 4 runs (100 atoms): 142 to 271 s each on 16 vCPUs (AMD EPYC, Intel Xeon).", "r²SCAN optical spectrum in VASP, 4 runs (100 atoms): 361 to 577 s each on 16 vCPUs (AMD EPYC, Intel Xeon).", "r²SCAN response to a field in VASP, with no result, 2 runs: 49 to 136 s each on 16 vCPUs (AMD EPYC, Intel Xeon)."]}